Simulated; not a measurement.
{"formula": "TiPd4Zn5", "space_group": "P4/mmm", "property": "Bader charges", "method": {"name": "r²SCAN, with Bader's analysis of the density", "program": "our DFT code", "known_error": "In our tests on over 100 crystals, our DFT code's and VASP's mean charges of an element differed by 0.01 e in the median, and by about 0.3 e at most, in perchlorates, where our DFT code's match a calculation with all the electrons."}, "notes": ["Sites are numbered by element in the order of the structure's list, and are given only where an element's atoms differ by 0.05 e or more.", "A Bader charge is not an oxidation state: in a salt it's usually smaller, and in an alloy it also counts how the atoms share the space.", "Our own script averages the atoms' charges, and gives any maximum of the density on a bond between two like atoms of a non-metal or metalloid to those atoms.", "Electrons between the atoms, as in an electride, count as an atom's unless the density has a maximum there.", "The remaining notes are on the crystal's structure and ground state.", "r²SCAN can give a metal moments that are too large, or that the real one lacks, and can choose the wrong order."], "caution": "The crystal's structure or ground state is in some doubt; see the notes after the results.", "values": {"mean_charges_e": {"Ti": 1.1, "Pd": -0.51, "Zn": 0.19}, "charges_of_unlike_sites_e": {"Pd1": -0.55, "Pd2": -0.47, "Zn1": 0.48, "Zn2": -0.25, "Zn3": 0.48}, "mean_basin_volumes_Å3": {"Ti": 12.3, "Pd": 16.8, "Zn": 12.6}}, "structure": {"cell": {"a": 3.057, "c": 15.241}, "sites": [["Ti", "1a", 0, 0, 0], ["Pd", "2g", 0, 0, 0.2077], ["Pd", "2g", 0, 0, 0.4026], ["Zn", "1d", 0.5, 0.5, 0.5], ["Zn", "2h", 0.5, 0.5, 0.1117], ["Zn", "2h", 0.5, 0.5, 0.3043]], "relaxed_in": "r²SCAN", "starting_structure": "a calculated one from the Alexandria database"}, "ground_state": {"method": "r²SCAN", "program": "our DFT code", "energy_above_hull_meV_per_atom": 34, "magnetic_order": "antiferromagnetic", "kind_of_order_is_decided_in_this_method": false}, "notes_on_the_results": {"notes": ["The remaining notes are on the crystal's structure and ground state.", "Started from a learned potential's guess instead, DFT relaxes the crystal into another form, with space group P4/mmm and 14.25 Å³ per atom, which is 3 meV per atom lower.", "The magnetic order is undecided, since the lowest states are too close to rank with confidence."]}, "run_times": {"this_property": ["Our DFT code, r²SCAN single point with Bader charges, 2 runs (20 atoms, 338 k-points, spin-polarised): 46 s to 3.9 min each on 16 vCPUs."]}}